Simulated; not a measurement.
{"formula": "KSi", "space_group": "P-43n", "property": "band gap", "method": {"name": "HSE06, without phonons or spin–orbit coupling, but for the values that name the coupling", "program": "dft", "known_error": "In our tests on 150 semiconductors to which it gave 1 to 4 eV, HSE06 missed the measured gap by 0.3 eV on average, and was up to about 1 eV too narrow in ionic ones."}, "values": {"band_gap_eV": 1.82, "gap_type": "direct", "valence_top_at": "X", "conduction_bottom_at": "X", "least_direct_gap_eV": 1.82, "band_gap_with_spin_orbit_eV": 1.82}, "structure": {"cell": {"a": 12.621}, "sites": [["K", "8e", 0.1663, 0.1663, 0.1663], ["K", "24i", 0.0658, 0.1407, 0.6634], ["Si", "8e", 0.4324, 0.4324, 0.4324], ["Si", "24i", 0.0623, 0.4269, 0.6831]], "relaxed_in": "r²SCAN", "starting_structure": "a measured one from the Crystallography Open Database"}, "ground_state": {"method": "r²SCAN", "program": "dft", "energy_above_hull_meV_per_atom": 0, "band_gap_eV": 1.6, "magnetic_order": "none"}, "notes_on_the_results": {"notes": ["The valence bands are as high at M, to within 0.01 eV.", "Spin–orbit coupling doesn't change the gap in r²SCAN on this structure, and so is taken not to change HSE06's."]}, "run_times": {"this_property": ["HSE06 single point with band energies (64 atoms, 4 k-points, bands at 2 k-points): 41 s on 32 vCPUs (AMD EPYC).", "r²SCAN+SOC single point with band energies (64 atoms, 2×2×2 k-mesh, with a search for the band edges over many further k-points): 8.6 min on 16 vCPUs (AMD EPYC).", "Together these used 2.6 vCPU-hours.", "Of these, the runs added for a study of the band edges with spin–orbit coupling (methods run: r²SCAN+SOC) used 2.3 vCPU-hours.", "A calculation may also rest on runs that weren't added for it."]}}